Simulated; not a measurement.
{"series": "the step X–H + H in a bond of the channel → bare X + H₂, in a cell of charge −1 (X is the site's own atom), at the dangling bonds in a stack of SiO₂ on relaxed Si₀.₅Ge₀.₅(001)", "what_changes": "the site", "about": "These values are gathered from the members' own records, and the series may have further members that aren't given here. A pair of members is compared in the methods that have both. The methods disagree on it if two put it in opposite orders, each by more than any stated margin, and it's otherwise too close to tell if one is within that margin. Signs are counted likewise. A percentage is null where the mean size is within the margin. Agreement between methods doesn't show that they're right.", "quantities": [{"quantity": "the barrier from the start, in eV", "methods_and_checks": ["Plane-wave PAW DFT, with waves that fade out about a cutoff of 510 eV and end at 561, the one k-point (¼, ¼, ¼) and 0.01 eV of Gaussian smearing. A learned potential proposed each route, and r²SCAN and HSE06 each relaxed its ends and its elastic band, unless a member's note says otherwise. The other hybrids are single points on HSE06's path, and the other functionals on r²SCAN's. Each member has its own lowest route, so the partner atoms can differ, as well as what the series changes. A route has a start and an end. Each is this route's own local minimum, with the reactants or the products side by side, and their lowest form can lie well under it. A site alone was relaxed once from the clean stack's structure, with no search for lower forms. Against 10 measured activation energies of H₂'s reaction with dangling bonds and of the H's loss, with zero-point terms, HSE06 was 0.35 eV off on average (16% of their size). That missed our marks, but beat predicting no change between like cases. The others' mean misses were: HISS 0.36 eV (17%), r²SCAN 0.39 eV (18%). At the Si and Ge of a channel, its barriers counted from H₂ in the gas were on average 0.33 eV too low (21%), and its energies to free an H atom 0.48 eV too high (18%). Some of the measured barriers count from H₂ dissolved in the oxide, which could move that first error by 0.1 eV (6%) either way. Those are all in Si, SiGe, SiC or SiO₂, and no other material's, passivant's or step's energy was checked. For SiO₂ on relaxed Si₀.₅Ge₀.₅(001), the HSE06 barrier for electrons from Si₀.₅Ge₀.₅ into amorphous SiO₂, as a mean over its interfaces, is 0.82 eV (27%) under one laboratory's measurement. "], "members": [{"member": "a dangling bond on Ge, backed by two Si and one Ge, at H106, 0.9 Å into the Si₀.₅Ge₀.₅ from interface 1, relaxed Si₀.₅Ge₀.₅(001) under SiO₂", "note": "In HSE06 and r²SCAN H214 starts on Si97 alone, and not midway in a bond.", "HSE06": 0.45, "HISS": 0.58, "r²SCAN": 0.41}, {"member": "a dangling bond on Ge, backed by two Si and one Ge, at H112, 0.5 Å into the Si₀.₅Ge₀.₅ from interface 2, relaxed Si₀.₅Ge₀.₅(001) under SiO₂", "note": "In HSE06 and r²SCAN H214 starts on Si8 alone, and not midway in a bond. In HSE06 and r²SCAN an atom over 5 Å away moves by over 0.4 Å between the ends, so the energies may include a change in the stack itself.", "HSE06": 1.05, "HISS": 1.25, "r²SCAN": 0.99}], "agreement": {"margin": 0.05, "all methods": {"on_each_member's_sign": {"agree": 2, "disagree": 0}, "on_each_pair's_order": {"agree": 1, "disagree": 0}}, "HISS against HSE06": {"on_each_member's_sign": {"agree": 2, "disagree": 0}, "on_each_pair's_order": {"agree": 1, "disagree": 0}, "mean_difference": 0.165, "mean_absolute_difference_as_percent_of_the_mean_size": 22.0, "mean_absolute_difference_in_changes_between_members_as_percent_of_their_mean_size": 11.7}, "r²SCAN against HSE06": {"on_each_member's_sign": {"agree": 2, "disagree": 0}, "on_each_pair's_order": {"agree": 1, "disagree": 0}, "mean_difference": -0.05, "mean_absolute_difference_as_percent_of_the_mean_size": 6.7, "mean_absolute_difference_in_changes_between_members_as_percent_of_their_mean_size": 3.3}}}, {"quantity": "the reverse barrier, in eV", "methods_and_checks": ["Plane-wave PAW DFT, with waves that fade out about a cutoff of 510 eV and end at 561, the one k-point (¼, ¼, ¼) and 0.01 eV of Gaussian smearing. A learned potential proposed each route, and r²SCAN and HSE06 each relaxed its ends and its elastic band, unless a member's note says otherwise. The other hybrids are single points on HSE06's path, and the other functionals on r²SCAN's. Each member has its own lowest route, so the partner atoms can differ, as well as what the series changes. A route has a start and an end. Each is this route's own local minimum, with the reactants or the products side by side, and their lowest form can lie well under it. A site alone was relaxed once from the clean stack's structure, with no search for lower forms. Against 10 measured activation energies of H₂'s reaction with dangling bonds and of the H's loss, with zero-point terms, HSE06 was 0.35 eV off on average (16% of their size). That missed our marks, but beat predicting no change between like cases. The others' mean misses were: HISS 0.36 eV (17%), r²SCAN 0.39 eV (18%). At the Si and Ge of a channel, its barriers counted from H₂ in the gas were on average 0.33 eV too low (21%), and its energies to free an H atom 0.48 eV too high (18%). Some of the measured barriers count from H₂ dissolved in the oxide, which could move that first error by 0.1 eV (6%) either way. Those are all in Si, SiGe, SiC or SiO₂, and no other material's, passivant's or step's energy was checked. For SiO₂ on relaxed Si₀.₅Ge₀.₅(001), the HSE06 barrier for electrons from Si₀.₅Ge₀.₅ into amorphous SiO₂, as a mean over its interfaces, is 0.82 eV (27%) under one laboratory's measurement. "], "members": [{"member": "a dangling bond on Ge, backed by two Si and one Ge, at H106, 0.9 Å into the Si₀.₅Ge₀.₅ from interface 1, relaxed Si₀.₅Ge₀.₅(001) under SiO₂", "note": "In HSE06 and r²SCAN H214 starts on Si97 alone, and not midway in a bond.", "HSE06": 0.32, "HISS": 0.42, "r²SCAN": 0.26}, {"member": "a dangling bond on Ge, backed by two Si and one Ge, at H112, 0.5 Å into the Si₀.₅Ge₀.₅ from interface 2, relaxed Si₀.₅Ge₀.₅(001) under SiO₂", "note": "In HSE06 and r²SCAN H214 starts on Si8 alone, and not midway in a bond. In HSE06 and r²SCAN an atom over 5 Å away moves by over 0.4 Å between the ends, so the energies may include a change in the stack itself.", "HSE06": 1.48, "HISS": 1.58, "r²SCAN": 1.39}], "agreement": {"margin": 0.05, "all methods": {"on_each_member's_sign": {"agree": 2, "disagree": 0}, "on_each_pair's_order": {"agree": 1, "disagree": 0}}, "HISS against HSE06": {"on_each_member's_sign": {"agree": 2, "disagree": 0}, "on_each_pair's_order": {"agree": 1, "disagree": 0}, "mean_difference": 0.1, "mean_absolute_difference_as_percent_of_the_mean_size": 11.1, "mean_absolute_difference_in_changes_between_members_as_percent_of_their_mean_size": 0.0}, "r²SCAN against HSE06": {"on_each_member's_sign": {"agree": 2, "disagree": 0}, "on_each_pair's_order": {"agree": 1, "disagree": 0}, "mean_difference": -0.075, "mean_absolute_difference_as_percent_of_the_mean_size": 8.3, "mean_absolute_difference_in_changes_between_members_as_percent_of_their_mean_size": 2.6}}}, {"quantity": "the reaction energy, in eV", "methods_and_checks": ["Plane-wave PAW DFT, with waves that fade out about a cutoff of 510 eV and end at 561, the one k-point (¼, ¼, ¼) and 0.01 eV of Gaussian smearing. A learned potential proposed each route, and r²SCAN and HSE06 each relaxed its ends and its elastic band, unless a member's note says otherwise. The other hybrids are single points on HSE06's path, and the other functionals on r²SCAN's. Each member has its own lowest route, so the partner atoms can differ, as well as what the series changes. A route has a start and an end. Each is this route's own local minimum, with the reactants or the products side by side, and their lowest form can lie well under it. A site alone was relaxed once from the clean stack's structure, with no search for lower forms. Against 10 measured activation energies of H₂'s reaction with dangling bonds and of the H's loss, with zero-point terms, HSE06 was 0.35 eV off on average (16% of their size). That missed our marks, but beat predicting no change between like cases. The others' mean misses were: HISS 0.36 eV (17%), r²SCAN 0.39 eV (18%). At the Si and Ge of a channel, its barriers counted from H₂ in the gas were on average 0.33 eV too low (21%), and its energies to free an H atom 0.48 eV too high (18%). Some of the measured barriers count from H₂ dissolved in the oxide, which could move that first error by 0.1 eV (6%) either way. Those are all in Si, SiGe, SiC or SiO₂, and no other material's, passivant's or step's energy was checked. For SiO₂ on relaxed Si₀.₅Ge₀.₅(001), the HSE06 barrier for electrons from Si₀.₅Ge₀.₅ into amorphous SiO₂, as a mean over its interfaces, is 0.82 eV (27%) under one laboratory's measurement. "], "members": [{"member": "a dangling bond on Ge, backed by two Si and one Ge, at H106, 0.9 Å into the Si₀.₅Ge₀.₅ from interface 1, relaxed Si₀.₅Ge₀.₅(001) under SiO₂", "note": "In HSE06 and r²SCAN H214 starts on Si97 alone, and not midway in a bond.", "HSE06": 0.13, "HISS": 0.16, "r²SCAN": 0.15}, {"member": "a dangling bond on Ge, backed by two Si and one Ge, at H112, 0.5 Å into the Si₀.₅Ge₀.₅ from interface 2, relaxed Si₀.₅Ge₀.₅(001) under SiO₂", "note": "In HSE06 and r²SCAN H214 starts on Si8 alone, and not midway in a bond. In HSE06 and r²SCAN an atom over 5 Å away moves by over 0.4 Å between the ends, so the energies may include a change in the stack itself.", "HSE06": -0.43, "HISS": -0.33, "r²SCAN": -0.4}], "agreement": {"margin": 0.05, "all methods": {"on_each_member's_sign": {"agree": 2, "disagree": 0}, "on_each_pair's_order": {"agree": 1, "disagree": 0}}, "HISS against HSE06": {"on_each_member's_sign": {"agree": 2, "disagree": 0}, "on_each_pair's_order": {"agree": 1, "disagree": 0}, "mean_difference": 0.065, "mean_absolute_difference_as_percent_of_the_mean_size": 23.2, "mean_absolute_difference_in_changes_between_members_as_percent_of_their_mean_size": 12.5}, "r²SCAN against HSE06": {"on_each_member's_sign": {"agree": 2, "disagree": 0}, "on_each_pair's_order": {"agree": 1, "disagree": 0}, "mean_difference": 0.025, "mean_absolute_difference_as_percent_of_the_mean_size": 8.9, "mean_absolute_difference_in_changes_between_members_as_percent_of_their_mean_size": 1.8}}}]}